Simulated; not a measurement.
{"formula": "RbNa2H3", "space_group": "Immm", "property": "Bader charges", "method": {"name": "r²SCAN, with Bader's analysis of the density", "program": "our DFT code", "known_error": "In our tests on over 100 crystals, our DFT code's and VASP's mean charges of an element differed by 0.01 e in the median, and by about 0.3 e at most, in perchlorates, where our DFT code's match a calculation with all the electrons."}, "notes": ["A Bader charge is not an oxidation state: in a salt it's usually smaller, and in an alloy it also counts how the atoms share the space.", "Our own script averages the atoms' charges, and gives any maximum of the density on a bond between two like atoms of a non-metal or metalloid to those atoms.", "The remaining notes are on the crystal's structure and ground state.", "The gap in r²SCAN is typically 20 to 30% too narrow, by our tests."], "values": {"mean_charges_e": {"Rb": 0.78, "Na": 0.82, "H": -0.81}, "mean_basin_volumes_Å3": {"Rb": 30.1, "Na": 10.5, "H": 19.6}}, "structure": {"cell": {"a": 3.874, "b": 4.756, "c": 11.942}, "sites": [["Rb", "2a", 0, 0, 0], ["Na", "4i", 0, 0, 0.3109], ["H", "2c", 0.5, 0.5, 0], ["H", "4j", 0.5, 0, 0.2051]], "relaxed_in": "r²SCAN", "starting_structure": "a calculated one, made by putting other elements into a structure from the Materials Project or the Crystallography Open Database and relaxing it with the learned potential PET-OMat"}, "ground_state": {"method": "r²SCAN", "program": "our DFT code", "energy_above_hull_meV_per_atom": 14, "magnetic_order": "none"}, "run_times": {"this_property": ["Our DFT code, r²SCAN single point with Bader charges (6 atoms, 320 k-points): 8 s on 4 vCPUs (Intel Xeon)."]}}